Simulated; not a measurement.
{"series": "TaF5* → TaF4* + F*, on the clean faces of conductors", "what_changes": "the face", "about": "These values are gathered from the members' own records, and the series may have further members that aren't given here. A pair of members is compared in the methods that have both. The methods disagree on it if two put it in opposite orders, each by more than any stated margin, and it's otherwise too close to tell if one is within that margin. Signs are counted likewise. A percentage is null where the mean size is within the margin. Agreement between methods doesn't show that they're right.", "quantities": [{"quantity": "the reaction's energy, in eV", "methods_and_checks": ["Plane-wave PAW DFT. rev-vdW-DF2 made the structures and vibrations, from starts that learned potentials proposed, and r²SCAN+rVV10, optB88-vdW and RPBE are single points on those structures. optB88-vdW is close kin to rev-vdW-DF2, so their agreement shows little, and RPBE has no dispersion, so it binds large fragments too weakly. A star marks what is adsorbed. Each fragment is alone in its cell on a clean face, where a film that grows is crowded and rough. Energies are electronic, with no zero-point energy unless they say so. Against 9 binding energies of H, O and small molecules on Ru, Rh and Ir, derived from measurements, the mean absolute error was 0.33 eV (29% of the mean size) in rev-vdW-DF2, 0.49 (43%) in r²SCAN+rVV10, 0.33 (29%) in optB88-vdW and 0.29 (25%) in RPBE. In rev-vdW-DF2, all of them were too strong. RPBE's error is mostly that of NH₃ and two alkanes, which it binds too weakly or not at all. In rev-vdW-DF2, 7 differences between them of over 0.2 eV (0.61 on average) were 25% off, and 100% had the right sign. So rev-vdW-DF2 missed our pass mark (0.2 eV and 25%, with differences under 50% off and 85% right in sign). Trends between faces are barely tested. No measured case had a halogen, a precursor or a large ligand, or was on Mo or a compound. In all 26 whole reactions that were checked against tabulated enthalpies (of metal halides, carbonyls and RuO₄), all four methods put the way from the gaseous precursor to the film too far uphill, by a mean 1.6 to 1.9 eV a molecule (47% to 57% of the mean size). Their spread doesn't show this error, and how it's shared among the steps is unknown."], "members": [{"member": "Al₃Ta(110)", "rev-vdW-DF2": -0.12, "r²SCAN+rVV10": -0.01, "optB88-vdW": -0.1, "RPBE": -0.25}, {"member": "TaSi₂(10-12)", "rev-vdW-DF2": -0.39, "r²SCAN+rVV10": -0.37, "optB88-vdW": -0.33, "RPBE": -0.35}, {"member": "ε-TaN(10-11)", "rev-vdW-DF2": -1.03, "r²SCAN+rVV10": -1.05, "optB88-vdW": -1.05, "RPBE": -1.01}], "agreement": {"margin": 0.05, "all methods but RPBE": {"on_each_member's_sign": {"agree": 2, "disagree": 0, "too_close_to_tell": 1}, "on_each_pair's_order": {"agree": 3, "disagree": 0}}, "all methods": {"on_each_member's_sign": {"agree": 2, "disagree": 0, "too_close_to_tell": 1}, "on_each_pair's_order": {"agree": 3, "disagree": 0}}, "r²SCAN+rVV10 against rev-vdW-DF2": {"on_each_member's_sign": {"agree": 2, "disagree": 0, "too_close_to_tell": 1}, "on_each_pair's_order": {"agree": 3, "disagree": 0}, "mean_difference": 0.0367, "mean_absolute_difference_as_percent_of_the_mean_size": 9.7, "mean_absolute_difference_in_changes_between_members_as_percent_of_their_mean_size": 14.3}, "optB88-vdW against rev-vdW-DF2": {"on_each_member's_sign": {"agree": 3, "disagree": 0}, "on_each_pair's_order": {"agree": 3, "disagree": 0}, "mean_difference": 0.02, "mean_absolute_difference_as_percent_of_the_mean_size": 6.5, "mean_absolute_difference_in_changes_between_members_as_percent_of_their_mean_size": 8.8}, "RPBE against rev-vdW-DF2": {"on_each_member's_sign": {"agree": 3, "disagree": 0}, "on_each_pair's_order": {"agree": 3, "disagree": 0}, "mean_difference": -0.0233, "mean_absolute_difference_as_percent_of_the_mean_size": 12.3, "mean_absolute_difference_in_changes_between_members_as_percent_of_their_mean_size": 18.7}}}, {"quantity": "the barrier, as the rise from the reactants to the highest of them, the top and the products, in eV", "methods_and_checks": ["Plane-wave PAW DFT. rev-vdW-DF2 made the structures and vibrations, from starts that learned potentials proposed, and r²SCAN+rVV10, optB88-vdW and RPBE are single points on those structures. optB88-vdW is close kin to rev-vdW-DF2, so their agreement shows little, and RPBE has no dispersion, so it binds large fragments too weakly. A star marks what is adsorbed. Each fragment is alone in its cell on a clean face, where a film that grows is crowded and rough. Energies are electronic, with no zero-point energy unless they say so. Against 15 barriers of small molecules on Ru, Rh, Ir and NiAl, derived from measurements (three are those of functionals that match molecular beams, one of them RPBE), the mean absolute error was 0.41 eV (46% of the mean size) in rev-vdW-DF2, 0.50 (55%) in r²SCAN+rVV10, 0.35 (39%) in optB88-vdW and 0.16 (18%) in RPBE. On average rev-vdW-DF2 put the 7 from the gas 0.56 eV (77%) too low, the 5 splittings on the surface 0.29 eV (31%) too low and the 3 recombinations 0.28 eV (22%) too high. In rev-vdW-DF2, 29 differences between them of over 0.2 eV (0.87 on average) were 58% off, and 86% had the right sign. So rev-vdW-DF2 missed our pass mark (0.2 eV and 25%, with differences under 50% off and 85% right in sign). RPBE met it. Trends between faces are barely tested. No measured case had a halogen, a precursor or a large ligand, or was on Mo or a silicide. In all 26 whole reactions that were checked against tabulated enthalpies (of metal halides, carbonyls and RuO₄), all four methods put the way from the gaseous precursor to the film too far uphill, by a mean 1.6 to 1.9 eV a molecule (47% to 57% of the mean size). Their spread doesn't show this error, and how it's shared among the steps is unknown."], "members": [{"member": "Al₃Ta(110)", "rev-vdW-DF2": 0.11, "r²SCAN+rVV10": 0.14, "optB88-vdW": 0.12, "RPBE": 0.07}, {"member": "TaSi₂(10-12)", "rev-vdW-DF2": 0.41, "r²SCAN+rVV10": 0.42, "optB88-vdW": 0.45, "RPBE": 0.64}, {"member": "ε-TaN(10-11)", "note": "In DFT a rough band between a minimum of the reactants and one of the products showed no saddle above both, so the top is the highest minimum on it.", "rev-vdW-DF2": 0.11, "r²SCAN+rVV10": 0.14, "optB88-vdW": 0.11, "RPBE": 0.02}], "agreement": {"margin": 0.05, "all methods but RPBE": {"on_each_member's_sign": {"agree": 3, "disagree": 0}, "on_each_pair's_order": {"agree": 2, "disagree": 0, "too_close_to_tell": 1}}, "all methods": {"on_each_member's_sign": {"agree": 2, "disagree": 0, "too_close_to_tell": 1}, "on_each_pair's_order": {"agree": 2, "disagree": 0, "too_close_to_tell": 1}}, "r²SCAN+rVV10 against rev-vdW-DF2": {"on_each_member's_sign": {"agree": 3, "disagree": 0}, "on_each_pair's_order": {"agree": 2, "disagree": 0, "too_close_to_tell": 1}, "mean_difference": 0.0233, "mean_absolute_difference_as_percent_of_the_mean_size": 11.1, "mean_absolute_difference_in_changes_between_members_as_percent_of_their_mean_size": 6.7}, "optB88-vdW against rev-vdW-DF2": {"on_each_member's_sign": {"agree": 3, "disagree": 0}, "on_each_pair's_order": {"agree": 2, "disagree": 0, "too_close_to_tell": 1}, "mean_difference": 0.0167, "mean_absolute_difference_as_percent_of_the_mean_size": 7.9, "mean_absolute_difference_in_changes_between_members_as_percent_of_their_mean_size": 13.3}, "RPBE against rev-vdW-DF2": {"on_each_member's_sign": {"agree": 2, "disagree": 0, "too_close_to_tell": 1}, "on_each_pair's_order": {"agree": 2, "disagree": 0, "too_close_to_tell": 1}, "mean_difference": 0.0333, "mean_absolute_difference_as_percent_of_the_mean_size": 57.1, "mean_absolute_difference_in_changes_between_members_as_percent_of_their_mean_size": 106.7}}}]}